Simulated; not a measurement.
{"formula": "NbWO4", "space_group": "Cmmm", "property": "magnetic ground state among collinear orders", "method": {"name": "r²SCAN+U (U = 3 eV on W)", "program": "dft", "known_error": "On oxides and halides with a U in our tests, it told rightly whether a magnet has a net moment or is an antiferromagnet in 158 of 184, missed measured ordered moments by 0.3 μB on average, and gave an order to 10 of 11 that really have none. Its competing phases and elements may have used any of our builds. Put on one zero, their energies agreed within 0.13 meV per atom in nine of ten, but about one magnetic run in fifty ended in another state."}, "notes": ["The moments are spins alone, and a site's is that within a sphere whose radius is about 0.4 of its atom's shortest bond. That holds only a third to three quarters of a 4d or 5d ion's spin.", "The values with spin–orbit coupling rest on a further run, with no atom moved and the spins started along c. All the others leave it out.", "The gap in r²SCAN+U may be too narrow, but a U on Mo or W can also open a gap in a crystal that is really a metal.", "The magnetic orders were compared without spin–orbit coupling, which is strong on W, and can change which is lowest."], "caution": "Some of these results are doubtful; see the notes after them.", "values": {"magnetic_order": "antiferromagnetic", "kind_of_order_is_decided_in_this_method": true, "net_moment_μB_per_formula_unit": 0.0, "site_moments_μB": {"W": [1.41, -1.41]}, "with_spin_orbit": {"sizes_of_spin_moments_μB": {"W": 1.39}}, "without_it_on_the_same_k_points": {"sizes_of_spin_moments_μB": {"W": 1.41}}, "list_of_orders": [{"order": "spins opposed in all of the W–W pairs at 3.17 Å, 1/4 at 4.75 Å and half at 6.67 Å", "energy_meV_per_magnetic_atom": -31}, {"order": "the ground state's order (spins opposed in all of the W–W pairs at 3.17 Å, none at 4.75 Å and none at 6.67 Å)", "energy_meV_per_magnetic_atom": -30}, {"order": "spins opposed in all of the W–W pairs at 3.17 Å, half at 4.75 Å and none at 6.67 Å", "energy_meV_per_magnetic_atom": -30}, {"order": "spins opposed in all of the W–W pairs at 3.17 Å, half at 4.75 Å and all at 6.67 Å", "energy_meV_per_magnetic_atom": -26}, {"order": "parallel spins", "energy_meV_per_magnetic_atom": 0}]}, "structure": {"cell": {"a": 6.76, "b": 6.8, "c": 3.123}, "sites": [["Nb", "2a", 0, 0, 0], ["W", "2c", 0.5, 0, 0.5], ["O", "4g", 0.2904, 0, 0], ["O", "4j", 0, 0.188, 0.5]], "relaxed_in": "r²SCAN+U (U = 3 eV on W)", "starting_structure": "a calculated one from the Alexandria database"}, "ground_state": {"method": "r²SCAN+U", "program": "dft", "energy_above_hull_meV_per_atom": 66}, "notes_on_the_results": {"notes": ["By their coarse meshes of k-points, the list's energies can be several meV off.", "Another structure of this formula, one built by analogy in space group I4_1md, lies 13 meV per atom below the crystal.", "The lowest calculated mixture of competing phases rests on the fitted energy of W, with which that metal's compounds are usually off by 0.1 eV for each of its atoms, and seldom by over 0.3. Alloys and other metal-rich compounds of W are left out in r²SCAN+U, and one of them might lower the mixture.", "Spins are opposed in all of the W–W pairs at 3.12 Å. The spins form alternating (001) layers, 3.1 Å apart.", "This is the lowest state found from 12 collinear starts. The list's distances and energies, per W, are from rougher runs with fewer k-points, on the structure relaxed from parallel spins. With the two compared states relaxed and with the full k-points, this state lies 77 meV per W below parallel spins. The order that is lowest in the list ends 1.0 meV per W above this one. The list leaves out further states, from −25 up.", "This order ends lower than in the list, after a relaxation that strains the crystal by up to 1.5% and shifts atoms by up to 0.04 Å.", "The electrons with a U may settle in several states, and this is the lowest that a search found in this cell.", "A U works against bonds between atoms of Mo or W, and favours moments in their place. In our tests the U stretched the Mo–Mo pairs of four halides 0.6 to 0.7 Å beyond their measured lengths, which r²SCAN alone missed by 0.2 to 0.3. It stretched two other crystals' by 0.2, and left several as they were. In this crystal, atoms of Mo or W have moments, and their polyhedra share edges or faces. Not all such neighbours really bond. But if these do, their moments, their couplings and the gap may be false, and a form with shorter bonds may be more stable. An oxide may also seem much more stable than it is: of 36 with such moments, the U lowered the energy above the hull in 28, and by over 100 meV per atom in 11."]}}